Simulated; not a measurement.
{"material": "Rh(111) on HfO₂(111) (baddeleyite structure)", "family": "metal films on oxides and halides", "design": {"metal": "Rh(111)", "substrate": "HfO2(111)"}, "interface": "Rh(111) on HfO₂(111) (baddeleyite structure)", "metal_structure": "fcc", "model": "A clean film on a clean face, at 0 K. It is strained to a common cell with at least six of its atoms to a layer, and never to a smaller one or a multiple of that, even where the two lattices match, so it usually meets the face at many different sites. The work of adhesion is the work to part them, or twice the metal's surface energy if that is less. The contact angle follows from it by the Young–Dupré equation.", "method": "r²SCAN+rVV10 with PAW at 450 eV, in the DFT code. The learned potential PET-MAD searched for the face's reconstruction and the film's placing, and DFT relaxed the lowest that it found, with the ceramic's lower half held and the film's outer layers rigid. There is no dipole correction. Each material's crystal and surface energy, and an insulator's band edges, were calculated once beforehand, and aren't among this design's timed runs.", "check_against_measurements": {"summary": "The work of adhesion was compared with published wetting, mostly read at second hand (Harding 1970, Ogino 1973, Li 1992, Gladkikh 2015, and others). Nearly all is of liquid drops, whose works were divided by 0.78, the median ratio of the liquids' measured tensions to the calculated surface energies. On 46 pairs, changes were 0.73 J/m² off, against 0.84 for predicting none, but changes of substrate alone were no better than predicting none, and Fe, Co and Ni on silica came out about 1 J/m² too low. So the least change is supported only for a change of metal. A single contact angle, fitted to all pairs, does better, at 0.60. Pairs that reacted in the laboratory were left out, though some are allowed here, such as Ti on MgO. The angle was not scored, and the height and the barrier are unchecked. Three pairs that were found later, on Y₂O₃ and BaTiO₃, were missed by 0.4 to 0.6 J/m², and leave those figures nearly as they are. Only 16 of the listed crystals were compared, so the rest are unchecked, as are films of Sb, Bi and compounds.", "properties": {"work of adhesion": {"bar": "missed, with an error in a change of 0.73 J/m² where at most 0.45 was allowed, and 73% of signs right where 80% were needed", "least_change_taken_as_resolved": "0.8 J/m²"}}, "failed": {"a work of adhesion's change between two substrates": "an error in a change of 0.68 J/m², against a bar of 0.45 and 0.60 for predicting no change"}}, "work_of_adhesion_J_per_m2": 1.45, "work_to_part_J_per_m2": 1.45, "work_to_part_before_sides_relax_J_per_m2": 1.86, "work_to_part_by_PET_MAD_J_per_m2": 0.86, "contact_angle_degrees": 117, "metal_surface_energy_J_per_m2": 2.67, "ceramic_surface_energy_mean_of_both_faces_J_per_m2": 1.7, "first_layer_above_highest_ceramic_atom_angstrom": 1.73, "first_layer_to_nearest_ceramic_atom": {"Rh–O": {"least_angstrom": 2.01, "mean_angstrom": 2.53}, "Rh–Hf": {"least_angstrom": 2.86, "mean_angstrom": 3.09}}, "area_angstrom2": 97.4, "film_principal_strains": [0.0413, -0.0592], "angle_as_laid_between_film_shortest_in_plane_bond_and_face_shortest_repeat_degrees": 17.5, "k_mesh": [4, 2, 1], "electron_barrier_with_HSE06_edges_eV": 2.34, "ceramic_HSE06_gap_on_its_mesh_eV": 5.71, "barrier_range_over_the_middle_atoms_eV": 0.98, "barrier_definition": "The bulk's HSE06 conduction edge, lined up on the electrostatic potential at the slab's middle atoms, less the slab's r²SCAN+rVV10 Fermi level. The range is the span of those atoms' line-ups. That span is between single sites of a thin, relaxed slab, and isn't the mean's error. In 101 test designs the innermost atoms alone moved the mean by at most about 0.25 eV.", "bulk_HSE06_and_r2SCAN_edges_seconds_on_16_CPUs": 60, "structure_relaxed_by_PET_MAD": {"cell_angstrom": [[7.267, 0.0, 0.0], [1.064, 13.404, 0.0], [0.0, 0.0, 27.18]], "elements": ["O", "O", "O", "O", "O", "O", "O", "O", "Hf", "Hf", "Hf", "Hf", "Hf", "Hf", "Hf", "Hf", "O", "O", "O", "O", "O", "O", "O", "O", "O", "O", "O", "O", "O", "O", "O", "O", "Hf", "Hf", "Hf", "Hf", "Hf", "Hf", "Hf", "Hf", "O", "O", "O", "O", "O", "O", "O", "O", "O", "O", "O", "O", "O", "O", "O", "O", "Hf", "Hf", "Hf", "Hf", "Hf", "Hf", "Hf", "Hf", "O", "O", "O", "O", "O", "O", "O", "O", "Rh", "Rh", "Rh", "Rh", "Rh", "Rh", "Rh", "Rh", "Rh", "Rh", "Rh", "Rh", "Rh", "Rh", "Rh", "Rh", "Rh", "Rh", "Rh", "Rh", "Rh", "Rh", "Rh", "Rh", "Rh", "Rh", "Rh", "Rh", "Rh", "Rh", "Rh", "Rh", "Rh", "Rh", "Rh", "Rh", "Rh", "Rh", "Rh", "Rh", "Rh", "Rh", "Rh", "Rh", "Rh", "Rh", "Rh", "Rh", "Rh", "Rh", "Rh", "Rh", "Rh", "Rh", "Rh", "Rh", "Rh", "Rh", "Rh", "Rh", "Rh", "Rh", "Rh", "Rh"], "positions_angstrom": [[3.306, 3.54, 5.5], [7.472, 10.242, 5.5], [6.206, 2.864, 5.762], [3.104, 9.566, 5.762], [1.013, 5.406, 5.832], [5.178, 12.108, 5.832], [4.812, 6.222, 6.024], [1.711, 12.924, 6.024], [2.962, 5.24, 6.432], [7.127, 11.941, 6.432], [6.527, 4.831, 6.506], [3.426, 11.533, 6.506], [4.325, 2.302, 6.684], [1.224, 9.004, 6.684], [0.366, 1.568, 6.77], [4.532, 8.27, 6.77], [5.73, 0.674, 7.08], [2.629, 7.376, 7.08], [2.417, 1.566, 7.152], [6.583, 8.268, 7.152], [4.611, 4.088, 7.614], [1.51, 10.79, 7.614], [0.294, 3.426, 7.744], [4.459, 10.128, 7.744], [6.773, 5.786, 8.302], [3.672, 12.488, 8.302], [2.439, 5.121, 8.471], [6.604, 11.823, 8.471], [0.431, 0.906, 8.705], [4.596, 7.608, 8.705], [4.34, 1.838, 8.887], [1.239, 8.54, 8.887], [2.438, 0.87, 9.251], [6.603, 7.572, 9.251], [5.83, 0.379, 9.336], [2.729, 7.081, 9.336], [0.58, 4.411, 9.484], [4.746, 11.113, 9.484], [4.008, 3.926, 9.608], [0.919, 10.634, 9.615], [2.138, 2.953, 9.96], [6.31, 9.666, 9.974], [5.988, 3.878, 10.164], [2.91, 10.583, 10.193], [0.897, 6.342, 10.345], [5.053, 13.043, 10.362], [3.815, 5.726, 10.53], [8.003, 12.441, 10.511], [6.124, 1.365, 11.128], [3.026, 8.047, 11.19], [1.865, 0.735, 11.275], [6.027, 7.442, 11.264], [4.014, 3.258, 11.694], [0.934, 10.054, 11.693], [0.663, 4.056, 11.736], [4.844, 10.795, 11.797], [6.03, 3.165, 12.151], [2.947, 9.852, 12.186], [2.152, 2.609, 12.149], [6.365, 9.296, 12.137], [8.281, 13.35, 12.315], [4.125, 6.61, 12.354], [7.597, 6.154, 12.362], [4.492, 12.878, 12.382], [5.734, 5.27, 12.639], [2.61, 11.991, 12.768], [2.313, 5.839, 12.924], [6.461, 12.772, 12.948], [0.314, 1.865, 13.064], [4.562, 8.574, 13.081], [3.299, 1.283, 13.3], [7.669, 8.007, 13.125], [7.355, 10.523, 15.155], [9.335, 12.192, 14.918], [8.596, 14.778, 15.097], [7.88, 17.317, 15.2], [11.929, 11.381, 15.151], [11.265, 13.935, 15.204], [10.54, 16.447, 15.236], [9.916, 18.881, 14.849], [8.055, 8.012, 15.121], [13.928, 12.999, 15.026], [13.277, 15.566, 15.098], [12.528, 18.038, 15.16], [11.786, 20.569, 15.259], [9.985, 9.708, 15.173], [14.382, 19.766, 15.199], [12.58, 8.894, 15.048], [6.892, 9.07, 17.269], [8.872, 10.76, 17.341], [8.182, 13.252, 17.183], [7.446, 15.776, 17.303], [11.523, 9.917, 17.356], [10.816, 12.452, 17.281], [10.09, 14.946, 17.358], [9.414, 17.466, 17.33], [8.719, 19.948, 17.286], [13.495, 11.583, 17.315], [12.815, 14.07, 17.331], [12.079, 16.591, 17.35], [11.353, 19.123, 17.338], [9.532, 8.25, 17.342], [14.01, 18.297, 17.355], [13.297, 20.808, 17.362], [6.503, 7.614, 19.493], [8.453, 9.29, 19.493], [7.744, 11.803, 19.493], [7.035, 14.316, 19.493], [11.111, 8.452, 19.493], [10.402, 10.965, 19.493], [9.694, 13.478, 19.493], [8.985, 15.992, 19.493], [8.276, 18.505, 19.493], [13.061, 10.128, 19.493], [12.352, 12.641, 19.493], [11.643, 15.154, 19.493], [10.934, 17.667, 19.493], [10.226, 20.18, 19.493], [13.593, 16.829, 19.493], [12.884, 19.343, 19.493], [7.33, 10.407, 21.68], [9.28, 12.082, 21.68], [8.571, 14.595, 21.68], [7.862, 17.109, 21.68], [11.938, 11.244, 21.68], [11.23, 13.758, 21.68], [10.521, 16.271, 21.68], [9.812, 18.784, 21.68], [8.039, 7.894, 21.68], [13.888, 12.92, 21.68], [13.179, 15.433, 21.68], [12.47, 17.946, 21.68], [11.762, 20.46, 21.68], [9.989, 9.569, 21.68], [14.42, 19.622, 21.68], [12.647, 8.731, 21.68]]}, "structure_relaxed_by_DFT": {"cell_angstrom": [[7.267, 0.0, 0.0], [1.064, 13.404, 0.0], [0.0, 0.0, 27.18]], "elements": ["O", "O", "O", "O", "O", "O", "O", "O", "Hf", "Hf", "Hf", "Hf", "Hf", "Hf", "Hf", "Hf", "O", "O", "O", "O", "O", "O", "O", "O", "O", "O", "O", "O", "O", "O", "O", "O", "Hf", "Hf", "Hf", "Hf", "Hf", "Hf", "Hf", "Hf", "O", "O", "O", "O", "O", "O", "O", "O", "O", "O", "O", "O", "O", "O", "O", "O", "Hf", "Hf", "Hf", "Hf", "Hf", "Hf", "Hf", "Hf", "O", "O", "O", "O", "O", "O", "O", "O", "Rh", "Rh", "Rh", "Rh", "Rh", "Rh", "Rh", "Rh", "Rh", "Rh", "Rh", "Rh", "Rh", "Rh", "Rh", "Rh", "Rh", "Rh", "Rh", "Rh", "Rh", "Rh", "Rh", "Rh", "Rh", "Rh", "Rh", "Rh", "Rh", "Rh", "Rh", "Rh", "Rh", "Rh", "Rh", "Rh", "Rh", "Rh", "Rh", "Rh", "Rh", "Rh", "Rh", "Rh", "Rh", "Rh", "Rh", "Rh", "Rh", "Rh", "Rh", "Rh", "Rh", "Rh", "Rh", "Rh", "Rh", "Rh", "Rh", "Rh", "Rh", "Rh", "Rh", "Rh"], "positions_angstrom": [[3.306, 3.54, 5.5], [7.472, 10.242, 5.5], [6.206, 2.864, 5.762], [3.104, 9.566, 5.762], [1.013, 5.406, 5.832], [5.178, 12.108, 5.832], [4.812, 6.222, 6.024], [1.711, 12.924, 6.024], [2.962, 5.24, 6.432], [7.127, 11.941, 6.432], [6.527, 4.831, 6.506], [3.426, 11.533, 6.506], [4.325, 2.302, 6.684], [1.224, 9.004, 6.684], [0.366, 1.568, 6.77], [4.532, 8.27, 6.77], [5.73, 0.674, 7.08], [2.629, 7.376, 7.08], [2.417, 1.566, 7.152], [6.583, 8.268, 7.152], [4.611, 4.088, 7.614], [1.51, 10.79, 7.614], [0.294, 3.426, 7.744], [4.459, 10.128, 7.744], [6.773, 5.786, 8.302], [3.672, 12.488, 8.302], [2.439, 5.121, 8.471], [6.604, 11.823, 8.471], [0.431, 0.906, 8.705], [4.596, 7.608, 8.705], [4.34, 1.838, 8.887], [1.239, 8.54, 8.887], [2.438, 0.87, 9.251], [6.603, 7.572, 9.251], [5.83, 0.379, 9.336], [2.729, 7.081, 9.336], [0.58, 4.411, 9.484], [4.746, 11.113, 9.484], [4.011, 3.924, 9.613], [0.92, 10.633, 9.616], [2.133, 2.95, 9.952], [6.302, 9.665, 9.959], [5.989, 3.907, 10.148], [2.909, 10.589, 10.16], [0.899, 6.345, 10.328], [5.067, 13.045, 10.344], [3.8, 5.716, 10.522], [8.025, 12.445, 10.483], [6.152, 1.383, 11.094], [3.026, 8.051, 11.158], [1.931, 0.737, 11.307], [6.024, 7.43, 11.24], [4.031, 3.25, 11.663], [0.938, 10.033, 11.658], [0.675, 4.055, 11.716], [4.846, 10.808, 11.763], [6.044, 3.157, 12.152], [2.948, 9.853, 12.17], [2.182, 2.628, 12.166], [6.368, 9.296, 12.121], [8.302, 13.35, 12.284], [4.121, 6.619, 12.328], [7.598, 6.143, 12.328], [4.508, 12.856, 12.374], [5.727, 5.28, 12.644], [2.596, 11.98, 12.718], [2.302, 5.882, 12.907], [6.485, 12.771, 12.871], [0.339, 1.851, 13.017], [4.562, 8.577, 13.029], [3.474, 1.319, 13.287], [7.666, 7.992, 13.071], [7.305, 10.509, 15.052], [9.28, 12.166, 14.852], [8.54, 14.766, 15.021], [7.784, 17.272, 15.069], [11.865, 11.375, 15.071], [11.186, 13.909, 15.095], [10.481, 16.433, 15.118], [9.835, 18.877, 14.854], [7.984, 8.01, 15.06], [13.879, 12.978, 14.957], [13.174, 15.533, 14.84], [12.43, 18.038, 15.081], [11.73, 20.567, 15.145], [9.94, 9.686, 15.059], [14.333, 19.726, 15.039], [12.556, 8.872, 14.984], [6.836, 9.077, 17.184], [8.808, 10.752, 17.23], [8.132, 13.253, 17.124], [7.352, 15.778, 17.163], [11.473, 9.908, 17.258], [10.764, 12.437, 17.195], [10.037, 14.95, 17.257], [9.336, 17.459, 17.207], [8.648, 19.949, 17.188], [13.435, 11.581, 17.213], [12.744, 14.064, 17.231], [12.026, 16.585, 17.244], [11.305, 19.118, 17.253], [9.489, 8.246, 17.25], [13.953, 18.284, 17.268], [13.253, 20.788, 17.246], [6.454, 7.61, 19.389], [8.404, 9.285, 19.389], [7.695, 11.798, 19.389], [6.986, 14.312, 19.389], [11.062, 8.447, 19.389], [10.354, 10.96, 19.389], [9.645, 13.474, 19.389], [8.936, 15.987, 19.389], [8.227, 18.5, 19.389], [13.012, 10.123, 19.389], [12.303, 12.636, 19.389], [11.594, 15.149, 19.389], [10.886, 17.662, 19.389], [10.177, 20.176, 19.389], [13.544, 16.825, 19.389], [12.835, 19.338, 19.389], [7.282, 10.402, 21.576], [9.231, 12.078, 21.576], [8.522, 14.591, 21.576], [7.814, 17.104, 21.576], [11.89, 11.24, 21.576], [11.181, 13.753, 21.576], [10.472, 16.266, 21.576], [9.763, 18.779, 21.576], [7.99, 7.889, 21.576], [13.839, 12.915, 21.576], [13.131, 15.428, 21.576], [12.422, 17.942, 21.576], [11.713, 20.455, 21.576], [9.94, 9.564, 21.576], [14.372, 19.617, 21.576], [12.598, 8.727, 21.576]]}, "run_times": ["search of a film's placings with PET-MAD (136 atoms): 131 s on 16 vCPUs (AMD EPYC).", "r²SCAN+rVV10 relaxation of a slab, 5 runs (64 to 136 atoms): 30 to 759 s each on 16 vCPUs (AMD EPYC, Intel Xeon).", "r²SCAN+rVV10 levels of a slab (136 atoms): 144 s on 16 vCPUs (AMD EPYC)."]}